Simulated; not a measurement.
{"formula": "Ba2NdBiO6", "space_group": "C2/m", "property": "large polarons", "method": {"name": "r²SCAN, by Fröhlich's model and Feynman's solution of it, from the band masses, the Born charges and the vibrations at Γ", "program": "our DFT code", "known_error": "In our tests on six simple semiconductors and halides, the electrons' coupling lay within 20% of the value that follows from measurements in five (listed by Devreese, arXiv:cond-mat/0004497) and was half of it in CuCl (whose measured phonon we took from memory), and holes, edges of d or f bands and compounds of Pb, Bi or Po weren't tested; none of those tests used our PAW files with 4f in the core."}, "notes": ["Spin–orbit coupling is left out. Where an edge is made of the levels of Bi, other than s levels, it can change that carrier's mass severalfold, and the other values change with the mass.", "With 4f held in the core, the band edges are those of the other electrons, and the real crystal may have a 4f level between them.", "Masses are in electron masses, at the polar phonons' energy from each band edge, and α is the Fröhlich coupling. The model leaves out short-range forces, which can trap a carrier whatever its α.", "Here k is in the reciprocal vectors of the cell that is given.", "The remaining notes are on the crystal's structure and ground state.", "Nd is calculated as trivalent, with its 4f electrons held in the core, so their moment and levels are left out. Its PAW file is pslibrary's, regenerated with an added f projector that was set by agreement with VASP.", "The gap in r²SCAN is usually too narrow, but the 4f levels that are left out, above all Pr's and Tb's, can really lie inside a wide gap, and make the real one narrower still.", "The ground state's values with spin–orbit coupling are our DFT code's without it, plus the changes that VASP finds in r²SCAN, since our DFT code can't add it with our PAW files that hold 4f electrons in the core."], "values": {"electron_frohlich_coupling": 1.99, "electron_polaron_binding_meV": 104, "electron_polaron_mass_m_e": 0.64, "hole_frohlich_coupling": 4.66, "hole_polaron_binding_meV": 252, "hole_polaron_mass_m_e": null, "mean_longitudinal_polar_phonon_meV": 51}, "structure": {"cell": {"a": 10.659, "b": 6.169, "c": 6.222, "beta": 125.24}, "sites": [["Ba", "4i", 0.2481, 0, 0.7413], ["Nd", "2a", 0, 0, 0], ["Bi", "2d", 0, 0.5, 0.5], ["O", "4i", 0.2638, 0, 0.1918], ["O", "8j", 0.0395, 0.2604, 0.3042]], "relaxed_in": "r²SCAN", "starting_structure": "a calculated one from the Materials Project"}, "ground_state": {"method": "r²SCAN", "program": "our DFT code", "energy_above_hull_meV_per_atom": 0, "magnetic_order_without_4f_moments": "none"}, "notes_on_the_results": {"notes": ["ε∞ is 4.47 and ε₀ is 23.4, and 1/ε∞ − 1/ε₀, as a mean over directions, is 0.181. The longitudinal polar modes that screen most lie between 24 and 78 meV. One mean stands for them only roughly.", "Electrons, at the zone-boundary point k = (1, 0, 0): the conductivity mass is 0.43, and α uses ⟨√m⟩² = 0.43. Summed over the polar modes, α is 1.99, and with a mean phonon of 51 meV the length √(ħ/2mω) is 13.3 Å. The polaron is bound by 104 meV, and its mass is 0.64.", "Holes, at the zone-boundary point k = (0, 0, 0.5): the conductivity mass is 2.2, and α uses ⟨√m⟩² = 2.3. Summed over the polar modes, α is 4.66, and with a mean phonon of 50 meV the length √(ħ/2mω) is 5.7 Å. The polaron is bound by 252 meV, and its mass is 11. With the band's anisotropy, the coupling adds to the polaron's mass, to first order, as α = 6.56 would in a round band. By direction and band, the masses run from about 0.62 to 6.2 or more, so one mass stands for them only roughly. The polaron's mass counts as no value, since at so strong a coupling it rises steeply with any error in α, and the carrier may trap itself. Another valley at a point near k = (0.37, 0.31, −0.39), 0.05 eV further from the gap, is left out.", "Each band within 0.12 eV of an edge is calculated out to 0.4 Å⁻¹ from it, and interpolated smoothly between the calculated directions. The conductivity mass is from the carriers' mean squared speed in those bands, by Boltzmann's weights. Their kT is set to two fifths of the phonons' energy, so that a parabolic band's current would be carried at that energy.", "For the coupling and the range of masses, a band is taken as a parabola in each direction, which understates α and the polaron's mass where it flattens further out. Where it doesn't reach the phonons' energy, the parabola is fitted where it comes nearest to that, and is rough. In the coupling, a split-off band counts by its Boltzmann factor at 300 K, or is left out if it's over 0.04 eV away and flat in some direction. A polaron's mass is the conductivity mass times the factor that Feynman's whole solution gives for the ellipsoid that best fits its band."]}, "run_times": {"this_property": ["Our DFT code, r²SCAN DFPT Γ-point phonons, permittivity and Born charges with their ground state (10 atoms, 96 k-points, 256-point k-mesh for the field's response in a reduced basis, 768-point k-mesh for the sum of the electric susceptibility): 5.5 min on 16 vCPUs (AMD EPYC).", "Our DFT code, r²SCAN single point with band energies, 7 runs (10 atoms, 60 k-points): from 9 s (bands at 22 k-points) to 20 s (bands at 105 k-points) on 4 vCPUs (AMD EPYC), summing to 97 s.", "Our DFT code, r²SCAN single point with band energies (10 atoms, 60 k-points, bands at 15 k-points): 7 s on 16 vCPUs (Intel Xeon).", "Together these used 96 vCPU-minutes."]}}